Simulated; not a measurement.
{"material": "amorphous Ta₀.₉Sr₀.₁O₂.₃₅ on Si", "family": "amorphous insulators on silicon, germanium and other cubic channels", "design": {"channel": "Si", "host": "Ta", "guest": "Sr", "share": 0.1, "nitrogen": 0}, "what": "one cell of amorphous Ta₀.₉Sr₀.₁O₂.₃₅", "formula": "Sr3Ta26O68", "method": "Quenched from the melt with the learned potential PET-MAD, which also gave the vibrations, and relaxed with its cell in r²SCAN (our DFT code). The gap with vibrations is from one snapshot, so its difference from the gap at rest is noisy. A gap is at Γ. It passes over one filled level for every 20 anions, and up to as many empty ones that are spread over fewer than ten atoms. The optical permittivity is from r²SCAN in VASP.", "check_against_measurements": {"summary": "This method failed its check, against internal photoemission from one group on 12 channels and photoemission from seven groups on silicon. Between channels, a change in the insulator's conduction edge over the channel's valence edge was 0.68 eV off (root mean square), where 0.5 was allowed and predicting no change gives 0.70. A change of insulator was 0.69 eV off for electrons, against 0.64, and 0.87 for holes, against 0.92. Without silica, both were about twice as far off as predicting no change. Against internal photoemission, the conduction edges of insulators other than silica lay 0.5 eV too low on silicon, on average, and 0.5 eV too high on germanium. Barriers for holes were 0.7 eV too high on average, and Al₂O₃'s and HfO₂'s on silicon 0.9 to 2.3 eV too high. Nine of the alloy channels weren't compared, SiGe among them. The channel's gap, which the barrier for electrons subtracts, is unchecked, as are the density, the permittivity and the bonds.", "properties": {}}, "caveats": ["By our own rule, a cell is partly crystallised if its cations' strongest Bragg peak is over half a perfect crystal's. Glassy ones have 0.15 to 0.4 of it, and some lie between.", "The hybrid's gaps of these glasses can miss those of real films by about 2 eV either way. Silica's is 9.9 eV against a measured 8.9 (Afanas'ev and Stesmans, 2000)."], "quench_ps": 13.8, "partly_crystallised": false, "density_g_cm3": 7.108, "optical_permittivity_zz": 4.064, "gap_ev": {"r2scan": 3.955, "hse06": 5.026, "dielectric_dependent_pbe0": 5.755, "dielectric_dependent_pbe0_with_vibrations": 5.654}, "cations": {"Sr": {"anions_around": 6.333, "median_bond_angstrom": 2.578}, "Ta": {"anions_around": 5.731, "median_bond_angstrom": 1.972}}, "largest_force_left_ev_angstrom": 0.048, "structure_from_learned_potential": {"lattice_angstrom": [[11.289, 0.0, 0.0], [0.0, 11.289, 0.0], [0.0, 0.0, 11.289]], "sites_fractional": [["O", 0.0507, 0.6811, 0.0234], ["Ta", 0.1186, 0.1664, 0.394], ["O", 0.4783, 0.0228, 0.5346], ["O", 0.8769, 0.9728, 0.3736], ["Ta", 0.9205, 0.3604, 0.8014], ["O", 0.9767, 0.1673, 0.2773], ["O", 0.4828, 0.6147, 0.2405], ["O", 0.8285, 0.0953, 0.6921], ["O", 0.3384, 0.1455, 0.9361], ["O", 0.5793, 0.7914, 0.1019], ["O", 0.5854, 0.407, 0.1149], ["O", 0.9374, 0.9028, 0.6039], ["O", 0.8717, 0.6791, 0.2611], ["O", 0.3369, 0.143, 0.6967], ["Ta", 0.5429, 0.4614, 0.269], ["Ta", 0.0358, 0.1675, 0.9674], ["O", 0.276, 0.492, 0.6886], ["O", 0.0756, 0.5696, 0.8088], ["Ta", 0.437, 0.7736, 0.2], ["O", 0.6416, 0.7801, 0.8666], ["O", 0.8124, 0.6657, 0.7574], ["O", 0.8104, 0.8855, 0.14], ["Ta", 0.851, 0.036, 0.5338], ["Ta", 0.6982, 0.8576, 0.0049], ["Ta", 0.7422, 0.1149, 0.8345], ["O", 0.1161, 0.3258, 0.3137], ["O", 0.3628, 0.9235, 0.8848], ["O", 0.3445, 0.5477, 0.4614], ["O", 0.1959, 0.9281, 0.6938], ["O", 0.7357, 0.1076, 0.1914], ["O", 0.9818, 0.4155, 0.6586], ["O", 0.6426, 0.515, 0.8079], ["Ta", 0.4959, 0.1594, 0.6336], ["Ta", 0.744, 0.3383, 0.4281], ["O", 0.7022, 0.959, 0.5238], ["O", 0.4529, 0.6779, 0.7648], ["Ta", 0.665, 0.2524, 0.1205], ["O", 0.0756, 0.3002, 0.8495], ["O", 0.113, 0.8364, 0.4651], ["Ta", 0.9354, 0.6576, 0.8662], ["O", 0.8302, 0.3142, 0.1233], ["O", 0.5854, 0.9891, 0.979], ["O", 0.9518, 0.0661, 0.0637], ["O", 0.6704, 0.213, 0.9586], ["O", 0.1373, 0.4747, 0.4883], ["Ta", 0.4426, 0.0506, 0.0323], ["O", 0.2499, 0.4948, 0.24], ["O", 0.664, 0.5055, 0.3698], ["O", 0.0283, 0.7882, 0.801], ["O", 0.2417, 0.5185, 0.9853], ["Ta", 0.2588, 0.4116, 0.3872], ["Ta", 0.8796, 0.0331, 0.2189], ["Ta", 0.9739, 0.3471, 0.2065], ["O", 0.7479, 0.4396, 0.5659], ["O", 0.6471, 0.7473, 0.5927], ["O", 0.532, 0.5336, 0.6138], ["O", 0.3124, 0.7089, 0.103], ["Sr", 0.3012, 0.3542, 0.8571], ["Ta", 0.1596, 0.8595, 0.315], ["O", 0.3891, 0.9382, 0.1372], ["Ta", 0.0735, 0.8177, 0.6379], ["O", 0.0052, 0.6612, 0.5892], ["Ta", 0.271, 0.0295, 0.805], ["Ta", 0.3781, 0.6193, 0.6051], ["O", 0.4228, 0.3731, 0.3397], ["Ta", 0.1108, 0.5361, 0.6433], ["Ta", 0.623, 0.4005, 0.6851], ["O", 0.7887, 0.9747, 0.9031], ["Sr", 0.8165, 0.6373, 0.47], ["Ta", 0.6225, 0.6709, 0.7449], ["Ta", 0.5542, 0.871, 0.5002], ["O", 0.2524, 0.2497, 0.4593], ["O", 0.4227, 0.7728, 0.5471], ["O", 0.7565, 0.31, 0.7564], ["O", 0.8891, 0.4855, 0.8991], ["Ta", 0.1788, 0.5841, 0.1187], ["O", 0.5474, 0.8374, 0.3427], ["O", 0.8392, 0.7316, 0.9961], ["Ta", 0.9451, 0.7583, 0.1474], ["O", 0.8887, 0.2032, 0.8884], ["O", 0.8029, 0.191, 0.4709], ["O", 0.5948, 0.0909, 0.7432], ["O", 0.5068, 0.1691, 0.1262], ["Sr", 0.2634, 0.7167, 0.8742], ["O", 0.5875, 0.2729, 0.5461], ["O", 0.0214, 0.905, 0.2063], ["O", 0.1292, 0.052, 0.8909], ["O", 0.1851, 0.0319, 0.3233], ["O", 0.2161, 0.6941, 0.6455], ["O", 0.3158, 0.8107, 0.3182], ["O", 0.881, 0.3915, 0.3488], ["O", 0.0305, 0.4904, 0.1537], ["O", 0.4932, 0.3099, 0.7432], ["O", 0.6442, 0.296, 0.298], ["O", 0.0835, 0.2665, 0.0882], ["O", 0.0251, 0.1154, 0.5152], ["O", 0.1081, 0.7135, 0.2348]]}, "structure_after_r2scan": {"lattice_angstrom": [[10.831, -0.156, -0.214], [-0.156, 11.373, 0.066], [-0.214, 0.066, 11.492]], "sites_fractional": [["O", 0.052, 0.6834, 0.0216], ["Ta", 0.1311, 0.164, 0.3957], ["O", 0.4629, 0.0228, 0.5446], ["O", 0.8688, 0.9835, 0.3663], ["Ta", 0.9512, 0.3755, 0.8166], ["O", 0.9845, 0.1683, 0.2766], ["O", 0.4929, 0.6102, 0.2333], ["O", 0.8464, 0.0956, 0.6886], ["O", 0.2632, 0.1383, 0.97], ["O", 0.5821, 0.8016, 0.1117], ["O", 0.5823, 0.4041, 0.0976], ["O", 0.9298, 0.8918, 0.5958], ["O", 0.8558, 0.6835, 0.2531], ["O", 0.3336, 0.1443, 0.7171], ["Ta", 0.547, 0.452, 0.2499], ["Ta", 0.0796, 0.1708, 0.9742], ["O", 0.2687, 0.4792, 0.6877], ["O", 0.0503, 0.5396, 0.7996], ["Ta", 0.4485, 0.7702, 0.2119], ["O", 0.6228, 0.7777, 0.8731], ["O", 0.8085, 0.6736, 0.7654], ["O", 0.8152, 0.8919, 0.127], ["Ta", 0.8555, 0.039, 0.5299], ["Ta", 0.6879, 0.8693, 0.9971], ["Ta", 0.7662, 0.134, 0.8254], ["O", 0.1302, 0.3228, 0.3154], ["O", 0.3241, 0.9353, 0.9007], ["O", 0.3718, 0.5236, 0.4775], ["O", 0.1974, 0.9116, 0.6801], ["O", 0.7371, 0.1042, 0.1691], ["O", 0.9934, 0.383, 0.6568], ["O", 0.6482, 0.5101, 0.8101], ["Ta", 0.4892, 0.1669, 0.6314], ["Ta", 0.7456, 0.3374, 0.4235], ["O", 0.6962, 0.9695, 0.5237], ["O", 0.4425, 0.6566, 0.7719], ["Ta", 0.6612, 0.2477, 0.1044], ["O", 0.1085, 0.3152, 0.8668], ["O", 0.1097, 0.82, 0.4652], ["Ta", 0.9342, 0.6479, 0.8808], ["O", 0.8298, 0.3178, 0.1218], ["O", 0.5567, 0.9833, 0.9787], ["O", 0.9891, 0.0688, 0.0674], ["O", 0.6731, 0.2149, 0.9474], ["O", 0.1361, 0.4802, 0.4776], ["Ta", 0.411, 0.0405, 0.0345], ["O", 0.2525, 0.5139, 0.2567], ["O", 0.6653, 0.4972, 0.3634], ["O", 0.0404, 0.7649, 0.7972], ["O", 0.2463, 0.5239, 0.9968], ["Ta", 0.2725, 0.4112, 0.3916], ["Ta", 0.8881, 0.0353, 0.2114], ["Ta", 0.9792, 0.3497, 0.2053], ["O", 0.7571, 0.4407, 0.5589], ["O", 0.643, 0.7675, 0.6104], ["O", 0.5554, 0.5537, 0.6181], ["O", 0.3149, 0.7179, 0.108], ["Sr", 0.3288, 0.3689, 0.8711], ["Ta", 0.163, 0.8564, 0.3228], ["O", 0.3902, 0.9411, 0.1557], ["Ta", 0.0616, 0.7964, 0.6325], ["O", 0.9857, 0.6449, 0.5847], ["Ta", 0.236, 0.026, 0.7892], ["Ta", 0.3754, 0.6144, 0.6166], ["O", 0.4175, 0.3636, 0.3094], ["Ta", 0.1014, 0.5173, 0.6291], ["Ta", 0.6379, 0.4054, 0.6808], ["O", 0.7772, 0.9901, 0.9038], ["Sr", 0.7883, 0.6535, 0.4571], ["Ta", 0.6286, 0.6681, 0.7502], ["Ta", 0.544, 0.8751, 0.5111], ["O", 0.2695, 0.251, 0.47], ["O", 0.4111, 0.7675, 0.5546], ["O", 0.7743, 0.3189, 0.7571], ["O", 0.8819, 0.4874, 0.9181], ["Ta", 0.1829, 0.5888, 0.1266], ["O", 0.5561, 0.8268, 0.3592], ["O", 0.8325, 0.735, 0.9934], ["Ta", 0.9394, 0.7592, 0.1454], ["O", 0.9136, 0.217, 0.8969], ["O", 0.8027, 0.1912, 0.4725], ["O", 0.6048, 0.1096, 0.7353], ["O", 0.4906, 0.174, 0.0998], ["Sr", 0.2646, 0.7191, 0.8817], ["O", 0.5845, 0.2773, 0.5411], ["O", 0.0209, 0.9046, 0.2146], ["O", 0.0816, 0.0638, 0.8323], ["O", 0.1968, 0.0283, 0.3351], ["O", 0.2084, 0.6779, 0.6442], ["O", 0.3219, 0.8025, 0.3261], ["O", 0.8889, 0.3836, 0.3487], ["O", 0.0261, 0.4999, 0.1592], ["O", 0.4937, 0.3201, 0.7296], ["O", 0.6475, 0.2941, 0.2841], ["O", 0.0887, 0.2822, 0.0936], ["O", 0.0356, 0.1108, 0.5132], ["O", 0.1064, 0.7175, 0.2312]]}, "run_times": ["r²SCAN and HSE06 on the channel's crystal in our DFT code (8 atoms): 26 s on 16 vCPUs (Intel Xeon).", "melt, quench and vibrations of the glass with PET-MAD, 6 runs (97 atoms): 2,061 to 2,220 s each on 4 vCPUs (AMD EPYC).", "r²SCAN relaxation of the glass in our DFT code, 6 runs (97 atoms): 237 to 556 s each on 16 vCPUs (AMD EPYC, Intel Xeon).", "levels of the glass in our DFT code, once with HSE06 and twice with dielectric-dependent PBE0, 6 runs (97 atoms): 220 to 418 s each on 16 vCPUs (AMD EPYC, Intel Xeon).", "melt and quench of the insulator on the channel with PET-MAD, 10 runs (208 atoms): 887 to 1,554 s each on 16 vCPUs (AMD EPYC).", "r²SCAN relaxation of the stack in our DFT code, 10 runs (208 atoms): 85 to 302 s each on 16 vCPUs (AMD EPYC)."]}